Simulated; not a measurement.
{"material": "MnCu₂Al on AlGaN₂(000-1)", "family": "contacts to nitride semiconductors", "design": {"semiconductor": "AlGaN2", "face": "(000-1)", "contact": "MnCu2Al"}, "method": "Our DFT code. The contact is strained by up to 7% to fit the semiconductor's face, in up to eight orientations. For each, the learned potential PET-MAD searches where the two crystals end and how their outer atoms lie. Cells are ranked by its interface energy plus its energy for straining 1 nm of the contact. The lowest four, of those within 0.4 J/m² of the lowest, are relaxed in r²SCAN with PAW at 480 eV. Each alternates semiconductor and contact, with no vacuum and two interfaces, which are searched separately. Unless the face is polar, its barrier is the mean of the two. The electrostatic potential in the semiconductor's middle places the bulk's HSE06 band edges against r²SCAN's Fermi level, and the result is the mean over the cells. A cell's k-mesh is shifted to leave out the zone's centre and its other high-symmetry points, so that r²SCAN's narrow gap holds the Fermi level back less. VASP supplied the edges' small steps from the k-mesh to the true extrema, and the valence edge's rise by spin–orbit coupling.", "check_against_measurements": {"summary": "This method failed its comparison with measurements on such contacts. Against published electron barriers of 13 contacts on GaN and AlN, it was 1.16 eV off (root mean square), though studies of n-type and p-type layers differ by more than that among themselves. Within one study, the difference between two contacts was 1.00 eV off, which is worse than the 0.42 eV of predicting none. AlGaN₂, BN, most compounds and interface energies are unchecked. That comparison came before the search was made to favour stoichiometric faces, and a rerun of most of its cases was still worse than predicting none. The calculated gaps of GaN and AlN are 3.15 and 5.61 eV, against a measured 3.43 (Liu et al., MRS Proceedings) and 6.02 (Physical Review B 82, 075208, 2010). So these values are this method's, and aren't known to be a real contact's.", "properties": {}}, "no_result": "2 of its 2 cells gave no result, as their electrons didn't reach self-consistency, their distances or energies were impossible, or their runs were lost.", "run_times": ["structure search with the learned potential PET-MAD, 2 runs (191 to 194 atoms): 826 to 869 s each on 16 vCPUs (AMD EPYC)."]}